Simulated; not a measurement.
{"material": "EuSi₂ on β-Ga₂O₃(100)", "family": "contacts to zinc oxide and gallium oxide", "design": {"semiconductor": "beta-Ga2O3", "face": "(100)", "contact": "EuSi2"}, "name": "EuSi₂ on β-Ga₂O₃(100)", "semiconductor": "beta-Ga2O3", "semiconductor_face": "(100)", "contact": "EuSi2", "contact_structure": "ThSi₂ type", "contact_space_group": "I4_1/amd", "spin": "parallel moments", "terminating_element": null, "segregated_element": null, "method": "Periodic cells of alternating semiconductor and contact, each with two interfaces and its own orientation of the contact, which takes the strain. The learned potential PET-MAD chose each cell's endings and arrangement. The DFT code then relaxed all but the semiconductor's middle in r²SCAN (PAW, 480 eV). A barrier joins r²SCAN's Fermi level to the bulk's HSE06 band edges through the electrostatic potential in that middle. It and the interface energy are means of the cell's two interfaces. The interface energy is against the bulk semiconductor and the strained contact, whose strain energy is the learned potential's, at the chemical potentials given, which are in the middle of any range that is left free, and against the pure element for any added atoms. That with no reservoir has each cell at the potentials that favour it least, of those that the two crystals allow. A relaxation has settled once its forces are under 0.12 eV/Å and the next step promises under 0.03 eV, or once they are under 0.35 eV/Å and two steps have gained under 0.03 eV.", "check_against_measurements": {"summary": "This method failed its comparison with measurements on such contacts. Against published electron barriers of 28 contacts on ZnO and β-Ga₂O₃, it was 0.57 eV off (root mean square), and 0.28 eV too low on average. The difference between two contacts was 0.75 eV off, which is worse than the 0.25 eV of predicting none, as it makes barriers vary with the metal far more than measured ones do. Compounds and interface energies are unchecked. That comparison came before the search was made to favour stoichiometric faces, and a rerun of most of its cases was still worse than predicting none. The calculated gaps of ZnO and β-Ga₂O₃ are only 2.50 and 4.19 eV, against a measured 3.35 (as quoted in Allen's thesis, University of Canterbury, 2008) and 4.88 (as quoted by Mock et al., Physical Review B 96, 245205, 2017), so hole barriers are probably too low. So these values are this method's, and aren't known to be a real contact's.", "properties": {}}, "notes": ["every interface is clean and at 0 K; the search lets the outer 3 to 4 Å of each crystal mix, which for a reactive metal can take up most or all of the contact, as that may be only 11 Å thick", "the search is short and can miss the lowest arrangement, and the barriers have no image lowering or band bending", "the k-mesh is shifted to leave out the zone's centre, so states at a band's very edge aren't sampled; a negative barrier means that the Fermi level lies in the band, and its size is rough", "the learned potential was given Sr in place of Eu", "in choosing the cells, any more or less O than a stoichiometric face has was priced at whichever end of the semiconductor's range of chemical potentials favours it least", "the learned potential has no spin; in r²SCAN the moments were set parallel and no other order was tried, though the real crystal may be antiferromagnetic or nonmagnetic"], "caution": "Some of these results are doubtful; see the notes after them.", "electron_barrier_eV": 0.08, "hole_barrier_eV": 4.11, "hse06_band_gap_eV": 4.19, "interface_energy_J_per_m2": -3.87, "interface_energy_with_no_reservoir_J_per_m2": -0.6, "values_are": "means over the cells", "cells_without_a_result": 0, "barrier_standard_error_eV": 0.83, "barrier_standard_error_is": "from the difference between a cell's two interfaces", "chemical_potentials_against_the_elements_eV": {"Ga": -2.61, "O": -1.74, "Eu": -0.88, "Si": -0.44}, "cells": [{"contact_face": "(001)", "contact_strains_percent": [0.6, -3.8], "area_angstrom2": 35.3, "formula": "Eu10Ga33O56Si13", "electron_barrier_eV": 0.08, "hole_barrier_eV": 4.11, "interface_energy_J_per_m2": -3.87, "rough_electron_barriers_at_the_semiconductors_upper_and_lower_faces_from_the_field_in_its_middle_eV": [-0.75, 0.91], "k_mesh": [6, 4, 1], "largest_force_eV_per_angstrom": 0.101, "relaxation_settled": true, "thickest_mixed_layer_angstrom": 2.4, "contact_atoms": 23, "contact_atoms_over_3.6_angstrom_from_the_semiconductors": 11, "structure_from_the_learned_potential": {"lattice_angstrom": [[0.0, 5.808, 0.0], [-6.077, 0.0, 0.0], [2.036, 0.054, 41.895]], "species": ["Si", "Si", "Si", "Si", "Eu", "Eu", "O", "O", "Ga", "O", "O", "Eu", "O", "O", "Ga", "Ga", "O", "O", "Ga", "Ga", "O", "O", "O", "O", "Ga", "Ga", "Ga", "Ga", "O", "O", "O", "O", "O", "O", "O", "O", "Ga", "Ga", "Ga", "Ga", "O", "O", "O", "O", "Ga", "Ga", "Ga", "Ga", "O", "O", "O", "O", "O", "O", "O", "O", "Ga", "Ga", "Ga", "Ga", "O", "O", "O", "O", "Ga", "Ga", "Ga", "Ga", "O", "O", "O", "O", "O", "O", "O", "O", "Ga", "Ga", "Ga", "Ga", "O", "O", "O", "O", "Ga", "Ga", "Ga", "O", "Ga", "O", "O", "O", "O", "Si", "Eu", "O", "O", "O", "Eu", "Eu", "Si", "Si", "Si", "Si", "Eu", "Eu", "Si", "Si", "Si", "Si", "Eu", "Eu"], "cartesian_positions_angstrom": [[-3.056, 3.388, -17.83], [-0.029, 0.484, -17.779], [-1.572, 1.936, -16.58], [-4.578, 4.803, -16.587], [-4.545, 2.063, -14.571], [-1.547, 4.573, -14.504], [-0.19, 0.579, -13.939], [-2.87, 0.561, -13.798], [-1.517, 1.681, -13.117], [-2.942, 3.129, -12.959], [-0.108, 3.107, -12.955], [-4.594, 5.1, -12.888], [-1.512, 1.533, -11.138], [-4.56, 1.565, -11.038], [-3.052, 2.966, -10.949], [-6.069, 2.956, -10.937], [-1.517, 4.21, -10.872], [-4.559, 4.254, -10.729], [-1.518, 0.005, -10.019], [-4.554, 0.128, -9.856], [-0.041, 0.096, -8.94], [-2.993, 0.097, -8.939], [-3.028, 2.841, -8.95], [-0.011, 2.84, -8.944], [-4.556, 2.915, -7.914], [-1.52, 2.903, -7.892], [-0.011, 5.73, -7.018], [-3.028, 5.731, -7.017], [-4.557, 4.527, -7.02], [-1.519, 4.502, -6.971], [-4.557, 1.343, -6.878], [-1.52, 1.338, -6.852], [-3.043, 0.15, -5.042], [0.006, 0.149, -5.042], [-3.038, 2.77, -4.931], [0.0, 2.77, -4.931], [-1.519, 1.561, -4.864], [-4.557, 1.561, -4.864], [-3.038, 4.38, -4.054], [0.0, 4.38, -4.054], [-1.519, 4.423, -3.02], [-4.557, 4.423, -3.02], [-1.519, 1.426, -2.931], [-4.557, 1.426, -2.931], [0.0, 1.469, -1.897], [-3.038, 1.469, -1.897], [-1.519, 4.288, -1.087], [-4.557, 4.288, -1.087], [0.0, 3.079, -1.02], [-3.038, 3.079, -1.02], [0.0, 5.69, -0.913], [-3.038, 5.69, -0.913], [-1.519, 4.504, 0.913], [-4.557, 4.504, 0.913], [-1.519, 1.308, 1.02], [-4.557, 1.308, 1.02], [0.0, 0.099, 1.087], [-3.038, 0.099, 1.087], [-1.519, 2.918, 1.897], [-4.557, 2.918, 1.897], [0.0, 2.961, 2.931], [-3.038, 2.961, 2.931], [0.0, 5.772, 3.02], [-3.038, 5.772, 3.02], [-4.557, 0.006, 4.054], [-1.519, 0.006, 4.054], [0.0, 2.826, 4.864], [-3.038, 2.826, 4.864], [-4.557, 1.616, 4.931], [-1.519, 1.616, 4.931], [-4.552, 4.239, 5.095], [-1.524, 4.234, 5.079], [-0.015, 3.048, 6.927], [-3.024, 3.049, 6.944], [-0.018, 5.654, 7.022], [-3.022, 5.637, 7.093], [-4.566, 4.456, 7.036], [-1.512, 4.434, 7.03], [-0.047, 1.458, 7.856], [-3.003, 1.466, 7.88], [-4.576, 1.477, 8.875], [-4.581, 4.362, 9.02], [-1.511, 1.48, 9.037], [-1.476, 4.334, 9.062], [-3.034, 4.438, 9.968], [-6.057, 4.251, 10.068], [-4.542, 1.395, 10.717], [-3.09, 0.182, 10.987], [-1.65, 1.597, 10.983], [-3.119, 2.855, 11.039], [-5.988, 2.679, 11.061], [-5.933, 5.784, 11.253], [-1.439, 1.296, 12.878], [-0.13, 0.345, 12.952], [-4.308, 3.47, 13.09], [-4.86, 1.158, 13.367], [-0.19, 4.757, 13.744], [-3.598, 3.728, 15.402], [-1.147, 3.432, 15.543], [-4.095, 0.402, 15.6], [-1.117, 0.501, 16.905], [-4.247, 3.227, 16.901], [-5.606, 4.905, 18.094], [-2.512, 1.992, 18.141], [-5.612, 1.971, 19.301], [-2.569, 4.894, 19.331], [-5.602, 4.893, 20.474], [-2.57, 1.996, 20.498], [-1.045, 3.448, 21.671], [-4.087, 0.539, 21.716], [-1.037, 0.538, 22.898], [-4.078, 3.441, 22.878]]}, "structure_relaxed_in_r2scan": {"lattice_angstrom": [[0.0, 5.808, 0.0], [-6.077, 0.0, 0.0], [2.067, 0.191, 41.169]], "species": ["Si", "Si", "Si", "Si", "Eu", "Eu", "O", "O", "Ga", "O", "O", "Eu", "O", "O", "Ga", "Ga", "O", "O", "Ga", "Ga", "O", "O", "O", "O", "Ga", "Ga", "Ga", "Ga", "O", "O", "O", "O", "O", "O", "O", "O", "Ga", "Ga", "Ga", "Ga", "O", "O", "O", "O", "Ga", "Ga", "Ga", "Ga", "O", "O", "O", "O", "O", "O", "O", "O", "Ga", "Ga", "Ga", "Ga", "O", "O", "O", "O", "Ga", "Ga", "Ga", "Ga", "O", "O", "O", "O", "O", "O", "O", "O", "Ga", "Ga", "Ga", "Ga", "O", "O", "O", "O", "Ga", "Ga", "Ga", "O", "Ga", "O", "O", "O", "O", "Si", "Eu", "O", "O", "O", "Eu", "Eu", "Si", "Si", "Si", "Si", "Eu", "Eu", "Si", "Si", "Si", "Si", "Eu", "Eu"], "cartesian_positions_angstrom": [[-3.051, 3.303, -17.36], [-0.026, 0.398, -17.307], [-1.544, 1.896, -16.212], [-4.579, 4.696, -16.201], [-4.534, 1.885, -14.635], [-1.549, 4.624, -14.602], [-0.149, 0.46, -13.678], [-2.886, 0.439, -13.537], [-1.516, 1.685, -13.146], [-2.945, 3.088, -13.005], [-0.102, 3.079, -12.986], [-4.576, 4.891, -13.003], [-1.514, 1.572, -11.112], [-4.559, 1.642, -10.998], [-3.038, 2.953, -10.946], [-6.08, 2.95, -10.938], [-1.521, 4.209, -10.878], [-4.56, 4.292, -10.795], [-1.522, 0.015, -10.038], [-4.558, 0.148, -9.902], [-0.036, 0.101, -8.957], [-3.005, 0.102, -8.955], [-3.032, 2.877, -8.94], [-0.008, 2.878, -8.936], [-4.557, 2.932, -7.914], [-1.521, 2.925, -7.899], [-0.01, 5.747, -7.036], [-3.03, 5.748, -7.035], [-4.558, 4.541, -7.005], [-1.52, 4.524, -6.97], [-4.558, 1.352, -6.874], [-1.52, 1.351, -6.855], [-3.042, 0.159, -5.028], [0.004, 0.159, -5.028], [-3.038, 2.77, -4.931], [0.0, 2.77, -4.931], [-1.519, 1.561, -4.864], [-4.557, 1.561, -4.864], [-3.038, 4.38, -4.054], [0.0, 4.38, -4.054], [-1.519, 4.423, -3.02], [-4.557, 4.423, -3.02], [-1.519, 1.426, -2.931], [-4.557, 1.426, -2.931], [0.0, 1.469, -1.897], [-3.038, 1.469, -1.897], [-1.519, 4.288, -1.087], [-4.557, 4.288, -1.087], [0.0, 3.079, -1.02], [-3.038, 3.079, -1.02], [0.0, 5.69, -0.913], [-3.038, 5.69, -0.913], [-1.519, 4.504, 0.913], [-4.557, 4.504, 0.913], [-1.519, 1.308, 1.02], [-4.557, 1.308, 1.02], [0.0, 0.099, 1.087], [-3.038, 0.099, 1.087], [-1.519, 2.918, 1.897], [-4.557, 2.918, 1.897], [0.0, 2.961, 2.931], [-3.038, 2.961, 2.931], [0.0, 5.772, 3.02], [-3.038, 5.772, 3.02], [-4.557, 0.006, 4.054], [-1.519, 0.006, 4.054], [0.0, 2.826, 4.864], [-3.038, 2.826, 4.864], [-4.557, 1.616, 4.931], [-1.519, 1.616, 4.931], [-4.557, 4.231, 5.064], [-1.527, 4.227, 5.051], [-0.019, 3.042, 6.89], [-3.032, 3.04, 6.905], [-0.022, 5.655, 6.986], [-3.032, 5.642, 7.032], [-4.57, 4.452, 7.05], [-1.52, 4.433, 7.048], [-0.062, 1.453, 7.865], [-3.016, 1.455, 7.889], [-4.59, 1.467, 8.861], [-4.582, 4.336, 9.003], [-1.527, 1.487, 9.012], [-1.489, 4.331, 9.039], [-3.041, 4.407, 10.004], [-6.064, 4.228, 10.077], [-4.568, 1.368, 10.723], [-3.087, 0.198, 10.921], [-1.672, 1.583, 11.025], [-3.144, 2.844, 11.075], [-6.018, 2.636, 11.035], [-5.899, 5.736, 11.258], [-1.446, 1.193, 12.868], [-0.147, 0.241, 12.967], [-4.359, 3.343, 13.208], [-4.883, 1.052, 13.421], [-0.247, 4.613, 13.676], [-3.588, 3.789, 15.394], [-1.134, 3.546, 15.689], [-4.031, 0.484, 15.711], [-1.077, 0.557, 16.85], [-4.139, 3.371, 16.979], [-5.561, 4.97, 18.012], [-2.485, 2.041, 18.055], [-5.604, 2.003, 19.205], [-2.536, 4.939, 19.238], [-5.555, 4.924, 20.357], [-2.552, 2.04, 20.384], [-0.997, 3.494, 21.472], [-4.046, 0.588, 21.515], [-1.002, 0.586, 22.685], [-4.034, 3.496, 22.667]]}}], "notes_on_the_results": {"notes": ["in cell 1 one or more of the contact's atoms have at least four O neighbours, as in their oxide, which the mixed layer's thickness can miss; the barrier is that of this reacted interface", "in cell 1 the two interfaces together hold much more O than the semiconductor's formula gives, as the search could add and remove atoms; a real contact with less O to draw on could have another barrier", "at electron barriers under 0.31 eV the Fermi level is inside r²SCAN's own conduction band, whose electrons may hold the barrier up", "in its cell the two crystals have mixed, so the interface isn't abrupt: the barrier there is that of the mixed layer found, and not of the contact's own crystal and face, and the interface energy includes the heat of that reaction, as far as this thin cell and short search let it go", "the search could add or remove atoms at the chemical potentials given, as if from a reservoir, and the interface energy includes what that gained; had the two crystals been their only source, with pure elements left over, the same cells would give −0.60 J/m², or less if those elements reacted in turn", "the learned potential has this contact's own cell up to 5% from r²SCAN's, so its choice of cells, and the strain energy that the interface energy rests on, are less sure", "the valence edge is the highest level on the k-mesh, without spin–orbit coupling, so the gap and the hole barrier may be a little over this method's converged values"]}, "run_times": ["structure search with the learned potential PET-MAD (112 atoms): 603 s on 16 vCPUs (AMD EPYC).", "r²SCAN relaxation (112 atoms): 191 s on 16 vCPUs (AMD EPYC).", "r²SCAN single point (112 atoms): 5,711 s on 16 vCPUs (AMD EPYC)."]}